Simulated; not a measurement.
{"formula": "Y3Ti2Al9", "space_group": "Immm", "property": "altermagnetism and spin splitting", "method": {"name": "r²SCAN", "program": "dft", "known_error": "Its classing of a given order agreed with a second analysis for all 137 antiferromagnets in our tests, so it is as sure as the calculated order and structure."}, "notes": ["In the calculated order, spins are opposed in all of the Ti–Ti pairs at 3.48 Å and in none at 4.33 Å. The real crystal's pattern can be another."], "caution": "The crystal's structure or ground state is in some doubt; see the notes after the results.", "structure": {"cell": {"a": 4.33, "b": 9.617, "c": 13.228}, "sites": [["Y", "2a", 0, 0, 0], ["Y", "4i", 0, 0, 0.2995], ["Ti", "4h", 0, 0.1807, 0.5], ["Al", "2d", 0.5, 0, 0.5], ["Al", "8l", 0, 0.2818, 0.1339], ["Al", "8l", 0, 0.3616, 0.3416]], "relaxed_in": "r²SCAN", "starting_structure": "a calculated one from the Alexandria database"}, "values": {"is_altermagnet": false, "largest_spin_moment_within_a_sphere_μB": 0.73}, "ground_state": {"method": "r²SCAN", "program": "dft", "energy_above_hull_meV_per_atom": 88, "magnetic_order": "antiferromagnetic"}, "notes_on_the_results": {"notes": ["It isn't an altermagnet, since a translation takes one spin's atoms to the other's, which makes the two spins' bands the same at every k-point. None of the orders that were searched is one.", "The remaining notes are on the crystal's structure and ground state.", "Only some starts reach its moments, and DFT often gives such a metal moments that the real one lacks, so this one's may not be real."]}}